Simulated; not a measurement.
{"material": "amorphous Si₃N₄", "defect": "interstitial F", "method": "These results are calculated by density functional theory, in the hybrid HSE06 unless a key names another functional. The film is modelled by 6 periodic cells, with no surface, which were chosen from 32 for a low energy, a wide gap and few dangling bonds. First learned NEP potentials quenched them from the melt at about 20 K/ps and a chosen density, with springs against gas molecules, and the learned PET-MAD-S 1.6 annealed those. r²SCAN then aged each by keeping whichever of over 100 local disturbances lowered it, and r²SCAN+rVV10 relaxed it to zero stress. Plain r²SCAN then relaxed its atoms once more. Each site is a random hollow of a cell. The film only relaxes about the defect, and isn't melted or annealed with it, so an impurity that was there during growth may be bonded otherwise. The search can move the defect by a bond or more, and to another place at each charge. Our plane-wave PAW DFT code relaxed each charge at fixed volume and spin, first in r²SCAN (500 eV) from distorted starts and from the neighbouring charges' structures, and then in HSE06 (450 eV) from the best of those, at Γ. Spin–orbit coupling and zero-point motion are left out. Charged cells have Kumagai and Oba's correction, and vertical levels that of Gake et al., both in our own code, with the film's dielectric constants from perturbation theory in r²SCAN, at Γ in one to three of its cells.", "known_error": "In our tests, mostly on vacancies, H and main-group guests in oxides and nitrides, a site's thermodynamic level in HSE06 moved by 0.05 eV in VASP at the same structures (root mean square), by 0.2 in a cell four times as large, and by 0.2 with 60% more starts, which moved a mean of six sites by 0.1. Most hardly moved, and a few by 1 eV or more. Those starts moved HSE06's vertical levels by 0.4 eV, and formation energies in both HSE06 and r²SCAN by 0.2, apart from two sites in Si₃N₄. Where we compared them, HSE06's gaps of such cells lay from about 1.5 eV under measured ones (SiO₂ and AlN) to about 1 over (Nb₂O₅), so whether a level near an edge is in a real film's gap isn't settled.", "check_against_measurements": "We found no measured level of an identified defect in an amorphous nitride. In HSE06, eleven vertical levels in amorphous oxides were 0.9 eV from measured absorption, photoemission and detrapping energies (root mean square), which misses our bar of 0.6, though an absorption also has the attraction that these leave out. The error in a change was 1.2 eV, against 2.1 for predicting none. HSE06's thermodynamic levels in two silicate glasses failed against redox potentials in melts: under 80% of pairs were in order, and changes were worse than predicting none. A melt compensates each charge and these cells don't, and the errors follow the defect's charge, by about 1 eV for each unit.", "definitions": "A level is the Fermi level at which two relaxed charges are equal in energy, whatever barrier lies between them. A vertical level keeps the atoms of its first charge, and has no attraction between electron and hole. Each method's edges are its own highest filled and lowest empty levels of the same cell with nothing added. They can be tail states, and they and the film's own traps can lie on the miscoordinated atoms that a fast quench leaves. U is the level at which a charge gains an electron less that at which it loses one. It is given only at sites where every carrier is on or beside the defect, so its mean needn't be the difference of the mean levels. A carrier counts as spread if under about half of it lies in a sphere of 15 atoms' volume. So small a cell can't hold a shallow, hydrogen-like state. A state with no unpaired electron is spin-restricted. Each method has its own state of each charge, which is the lowest that it found, except that one with a spread carrier has to be 0.7 eV lower to count, and one with a carrier trapped elsewhere 0.5 eV. Charges that weren't tried can be lower, as the film itself can trap further carriers. A bond is any contact within 0.45 Å of the covalent radii's sum that no third atom bridges at over 80°. Formation energies have the Fermi level at the method's own valence edge, and exchange atoms with F₂ molecules. They leave out what the glass itself gained, where undoing the defect shows a gain. An atom's spin or share is that in its Voronoi cell.", "charges_tried": ["0", "−1"], "site": "4 of 6", "place_angstrom": [2.53, 6.89, 1.29], "the_host_cells_atoms_by_number_of_bonds_in_r2scan": {"N": {"2": 3, "3": 56, "4": 5}, "Si": {"4": 46, "5": 2}}, "structure_before_relaxing_made_from_the_r2scan_host": {"lattice_angstrom": [[10.895, -0.11, -0.23], [-0.111, 10.593, 0.037], [-0.231, 0.037, 10.568]], "positions_angstrom": {"N1": [8.18, 4.23, 0.93], "N2": [6.52, 0.1, 9.46], "N3": [7.82, 9.2, 4.79], "N4": [3.16, 2.53, 0.58], "N5": [0.16, 4.86, 8.09], "N6": [5.73, 0.32, 6.84], "N7": [5.23, 3.56, 2.25], "N8": [5.9, 0.13, 4.06], "N9": [1.57, 10.33, 7.78], "N10": [7.11, 6.58, 0.59], "N11": [5.29, 4.15, 7.15], "N12": [2.09, 9.65, 10.44], "N13": [7.27, 9.54, 2.02], "N14": [4.32, 7.58, 6.56], "N15": [3.23, 3.65, 5.17], "N16": [2.48, 4.24, 2.72], "N17": [7.47, 2.34, 8.16], "N18": [1.25, 0.19, 2.22], "N19": [9.86, 2.35, 6.88], "N20": [9.54, 6.27, 9.98], "N21": [8.59, 1.46, 0.4], "N22": [4.88, 6.47, 9.06], "N23": [1.02, 7.09, 6.51], "N24": [9.58, 3.28, 4.01], "N25": [4.81, 5.26, 4.49], "N26": [6.9, 1.74, 2.34], "N27": [1.92, 1.7, 6.45], "N28": [6.91, 8.38, 7.76], "N29": [8.71, 10.39, 7.96], "N30": [4.51, 9.2, 8.72], "N31": [4.66, 8.19, 0.63], "N32": [4.71, 6.1, 1.79], "N33": [8.92, 7.16, 2.11], "N34": [7.29, 5.13, 8.63], "N35": [2.18, 9.92, 4.8], "N36": [9.76, 3.53, 9.56], "N37": [10.87, 2.75, 1.55], "N38": [7.17, 5.26, 3.31], "N39": [8.37, 8.78, 10.25], "N40": [5.85, 2.62, 10.38], "N41": [7.79, 4.11, 5.99], "N42": [1.22, 1.8, 4.05], "N43": [1.27, 2.48, 8.97], "N44": [5.33, 8.03, 3.6], "N45": [9.33, 7.93, 6.5], "N46": [3.6, 4.05, 9.38], "N47": [-0.28, 8.82, 8.97], "N48": [2.66, 8.55, 2.48], "N49": [1.31, 4.8, 0.21], "N50": [10.42, 10.21, 5.78], "N51": [2.99, 6.85, 4.39], "N52": [9.47, 0.51, 3.03], "N53": [5.72, 2.46, 4.88], "N54": [2.82, 5.52, 7.28], "N55": [0.02, 5.5, 2.73], "N56": [2.38, 7.81, 8.79], "N57": [3.78, 1.49, 3.0], "N58": [8.13, 1.24, 5.53], "N59": [3.88, 1.31, 8.79], "N60": [9.49, 5.95, 4.81], "N61": [0.95, 4.51, 5.32], "N62": [0.29, 7.95, 4.06], "N63": [0.25, 8.2, 1.18], "N64": [6.75, 6.78, 5.57], "Si65": [7.53, 9.54, 8.91], "Si66": [2.08, 3.61, 10.06], "Si67": [6.29, 0.96, 5.51], "Si68": [5.5, 5.11, 2.94], "Si69": [5.27, 7.87, 7.98], "Si70": [10.62, 7.15, 2.35], "Si71": [8.03, 5.71, 1.96], "Si72": [4.94, 7.01, 5.02], "Si73": [5.34, 6.65, 0.23], "Si74": [1.35, 0.1, 6.06], "Si75": [7.65, 8.09, 6.18], "Si76": [7.79, 5.53, 4.99], "Si77": [4.2, 5.05, 8.19], "Si78": [5.13, 0.16, 8.33], "Si79": [10.46, 7.28, 5.35], "Si80": [6.63, 3.06, 1.33], "Si81": [-0.21, 3.17, 8.38], "Si82": [4.85, 3.74, 5.55], "Si83": [8.1, 0.59, 1.91], "Si84": [1.75, 2.88, 5.28], "Si85": [2.38, 0.58, 3.5], "Si86": [2.02, 8.28, 4.08], "Si87": [7.11, 1.65, 9.69], "Si88": [3.44, 8.7, 9.91], "Si89": [10.62, 5.05, 9.49], "Si90": [6.99, 3.97, 7.55], "Si91": [8.9, 2.9, 5.45], "Si92": [9.89, 9.35, 7.28], "Si93": [9.53, 2.9, 0.5], "Si94": [7.93, 5.56, 10.0], "Si95": [7.91, 8.21, 1.15], "Si96": [9.12, -0.08, 4.68], "Si97": [0.98, 4.37, 1.87], "Si98": [1.35, 9.15, 8.96], "Si99": [4.19, 7.75, 2.26], "Si100": [2.68, 7.22, 7.19], "Si101": [3.54, 2.98, 2.14], "Si102": [11.0, 1.32, 2.58], "Si103": [2.93, 5.1, 4.26], "Si104": [5.48, 1.63, 3.37], "Si105": [6.51, 9.3, 3.63], "Si106": [1.56, 9.36, 1.39], "Si107": [1.18, 5.39, 6.84], "Si108": [2.27, 1.35, 8.1], "Si109": [10.42, 4.69, 4.07], "Si110": [8.53, 1.32, 7.27], "Si111": [9.9, 7.98, 10.1], "Si112": [4.21, 2.55, 9.93], "F113": [2.53, 6.89, 1.29]}}, "gap_in_hse06_ev": 4.14, "gap_in_r2scan_ev": 3.26, "levels": [{"charges": "0/−1", "above_valence_edge_in_hse06_ev": 0.58, "below_conduction_edge_in_hse06_ev": 3.56, "above_valence_edge_in_r2scan_ev": 0.05, "notes_on_hse06": ["Here a carrier lies mainly on the film's atoms beyond the defect's first neighbours at charge 0, in a trap that the film has anyway or that the defect made."]}], "states_in_hse06": [{"charge": "0", "unpaired_electrons": 1, "carriers": "some trapped elsewhere in the film", "lowest_of_the_charges_tried_at_fermi_levels": "below 0.58 eV", "formation_energy_in_hse06_ev": -1.14, "formation_energy_in_r2scan_ev": -1.44, "bonds_of_the_added_F": "Si at 1.70 Å", "atoms_with_most_spin": [{"atom": "N6", "spin": 0.76, "from_the_added_atom_angstrom": 7.5, "bonds": "Si at 1.66, Si at 1.69 Å"}, {"atom": "N17", "spin": 0.1, "from_the_added_atom_angstrom": 7.9, "bonds": "Si at 1.73, Si at 1.74, Si at 1.83 Å"}], "unpaired_electrons_tried_in_either_method": [1], "starts": {"HSE06": 2, "r²SCAN": 15}, "largest_force_ev_per_angstrom": 0.024, "relaxed_positions_of_atoms_that_moved_over_0.15_angstrom": {"N32": [4.86, 6.0, 1.76], "N48": [2.72, 8.96, 2.6], "N51": [3.01, 6.88, 4.22], "Si85": [2.39, 0.44, 3.43], "Si99": [3.93, 7.58, 2.24], "F113": [2.57, 6.8, 1.58]}}, {"charge": "−1", "unpaired_electrons": 0, "lowest_of_the_charges_tried_at_fermi_levels": "above 0.58 eV", "formation_energy_in_hse06_ev": -0.57, "formation_energy_in_r2scan_ev": -1.39, "correction_included_in_hse06_ev": 0.13, "bonds_of_the_added_F": "Si at 1.70 Å", "unpaired_electrons_tried_in_either_method": [0], "starts": {"HSE06": 1, "r²SCAN": 10}, "largest_force_ev_per_angstrom": 0.017, "relaxed_positions_of_atoms_that_moved_over_0.15_angstrom": {"N32": [4.86, 6.0, 1.77], "N48": [2.72, 8.96, 2.61], "N51": [3.0, 6.88, 4.22], "Si99": [3.92, 7.57, 2.26], "F113": [2.56, 6.8, 1.59]}}]}